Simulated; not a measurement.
{"formula": "Ti3Cu4Zn", "space_group": "P4/mmm", "property": "a calculation that gave no result", "of": {"calculation": "magnetocrystalline anisotropy", "settings": {"functional": "r2SCAN", "self-consistent": false}}, "method": {"name": "magnetocrystalline anisotropy, for the crystal as relaxed in r²SCAN", "program": "dft"}, "notes": ["The remaining notes are on the crystal's structure and ground state.", "r²SCAN can give a metal moments that are too large, or that the real one lacks, and can choose the wrong order."], "caution": "The crystal's structure or ground state is in some doubt; see the notes after the results.", "structure": {"cell": {"a": 4.097, "c": 6.57}, "sites": [["Ti", "1a", 0, 0, 0], ["Ti", "1b", 0, 0, 0.5], ["Ti", "1c", 0.5, 0.5, 0], ["Cu", "4i", 0, 0.5, 0.2668], ["Zn", "1d", 0.5, 0.5, 0.5]], "relaxed_in": "r²SCAN", "starting_structure": "a calculated one from the Alexandria database"}, "ground_state": {"method": "r²SCAN", "program": "dft", "energy_above_hull_meV_per_atom": 65, "magnetic_order": "ferromagnetic", "kind_of_order_is_decided_in_this_method": false}, "notes_on_the_results": {"notes": ["The anisotropy is not settled, since the spins' response to spin–orbit coupling could not be solved.", "The remaining notes are on the crystal's structure and ground state.", "The magnetic order is undecided, since the lowest states are too close to rank with confidence."]}, "run_times": {"this_calculation": ["r²SCAN single point with force-theorem magnetic anisotropy, stopped by an error (8 atoms, 432 k-points, spin-polarised): 24 s on 16 vCPUs (Intel Xeon)."]}}